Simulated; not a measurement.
{"film": "amorphous In–Ga–Zn oxide (In:Ga:Zn = 2:1:3)", "defect": "one added H", "method": "Plane-wave PAW DFT in VASP 6.6.1, with the potentials In_d, Ga_d_GW, Zn, O and H, at 450 eV, in a periodic amorphous cell of about 72 metal atoms, made self-consistent at the one k-point (¼, ¼, ¼). Each run begins with a rough one in PBEsol, which in a charged cell gives a BRMIX warning, as it starts from neutral atoms. Every run is a single point at a structure that r²SCAN relaxed in our DFT code, in a cell that a learned potential had quenched. A defect's structure is a minimum from a search about one site. It needn't be the lowest there, nor its charge the stable one. The cell has one defect for about 100 O, and a uniform background cancels any charge. Its O are matched to the perfect film's by the least movement, which also names any vacant site, and a distance from the defect is from the nearest of that site and its H. r²SCAN and LAK are meta-GGAs, and HSE06 is a screened hybrid. A shift is a core electron's binding energy, as XPS sees it, less its element's mean in the perfect cell. An initial-state shift has no hole, and is that of the depth of r²SCAN's 1s level, for the metals too. A shift with the hole comes from the cost in total energy of taking an electron from one atom's O 1s, In 3d, Ga 2p or Zn 2p shell and out of the cell, while the valence electrons relax, without spin, and the atoms and the other core electrons are held. That cost less the 1s level's depth is set against its mean over eight O, or two atoms of that metal, drawn at random from the perfect cell, and the difference is added to the initial-state shift. A defect's cell is aligned with the perfect one on the levels of the half of the atoms that lie furthest from the defect. The atoms described are any hydroxyl's O, the nearest metal to any H on metal and, where electrons are trapped, the nearby metal or pair of metals whose spheres gain most s electrons in r²SCAN. Beside an H, those must also match the metals that hold the electrons in our DFT code. If that leaves no O or no metal, the most changed one is added, which is that within 4 Å whose 1s level the defect moves most, up or down. In, Ga and Zn count as bonded to O within 2.65, 2.35 and 2.5 Å, and to H within 2.45, 2.2 and 2.25, and H to O within 1.3.", "film's_making": "The film is modelled by 7 cubic, periodic and stoichiometric cells of 162 atoms, with no surface and no hydrogen of their own. A learned potential cooled each from a melt, at 10 K/ps from 1,900 to 700 K, at no pressure. 3 more of this film's cells were dropped for beginning to crystallise. r²SCAN relaxed the cells to zero pressure, though a cube keeps a shear stress of about 1 GPa, and aged them: it put a vacancy (neutral, and +2) or a proton at each O, or a hydride beside each metal atom, relaxed, undid that and relaxed again, and kept any form that was over 0.04 eV lower with no O–O or metal–metal bond. A wider search can still find lower ones. A sputtered or ALD film isn't made so, and its structure may differ.", "known_errors": "An initial-state shift can have the wrong sign beside a defect: in our first 450 or so defects, r²SCAN's hole added 0.4 to 1.0 eV at a hydroxyl, and took 0.3 to 1.0 eV from a metal with trapped electrons, 0.2 ± 0.1 from a hydride's metal and 0.1 ± 0.2 from an O beside a vacancy. Beside a charged defect that was alone, with no free carriers, the shifts would be roughly 0.2 eV higher for each positive charge and lower for each negative one, which can be 100% of them, and that isn't added. The few drawn atoms leave the zero of the shifts with a hole unsure by about 0.04 eV, or 8% of a shift of 0.5 eV. In five defects' cells, a cutoff of 600 eV or four k-points moved r²SCAN's shifts by at most 0.01 eV, or 2% of their mean size. Between gases, such shifts were within about 5% of those of PySCF with all electrons, though each metal had only two or three gases. No larger cell was tried, and no second code has repeated a film.", "lab_check": "Against hydroxyls' measured O 1s shifts in eight crystalline hydroxides and oxyhydroxides, r²SCAN's were 14% (0.16 eV) off on average, mostly too small, which passes our bar of 25%. LAK's and HSE06's were 12% off. In amorphous InGaZnO₄, ZnGa₂O₄ and ZnAl₂O₄, seven separations of O 1s from a metal's line, less the same in that metal's own oxide, were 92% (0.23 eV) off in r²SCAN, which misses that bar, though the sources themselves scatter by 0.1 to 0.3 eV. The shifts of metal–metal bonds in GaSe and InSe had the right sign and were 33% too small, but are too few for a test. No shift at a vacancy or a hydride was checked.", "series": "XPS shifts: added H atoms in amorphous In–Ga–Zn oxide (In:Ga:Zn = 2:1:3)", "cell": {"name": "cell 1, site 143", "atoms_with_no_defect": "In24 Ga12 Zn36 O90", "side_Å": 12.56, "film's_density_g/cm³": 6.06}, "charge": "−1", "hydrogen_is": "H on metal", "atoms_within_4_Å_of_the_defect_or_described_below,_by_their_numbers_in_this_cell,_xyz_in_Å": "H 162: 0.00 0.00 0.00; Zn 37: -0.70 -1.40 -0.29; Zn 64: -0.06 0.77 1.46; O 136: 2.12 -0.03 1.00; O 144: -1.18 2.18 0.43; O 161: -1.65 -0.52 -1.99; O 83: 0.83 -2.31 -1.23; In 15: 2.60 -1.19 -0.62; O 102: 1.83 -0.06 -2.44; In 13: -2.03 1.74 -1.51; O 143: -2.31 -1.92 0.62; O 75: -1.36 0.31 2.84; O 76: 1.09 2.33 2.01; Zn 56: 0.43 3.31 0.27; In 8: 0.20 -1.21 -3.16; O 129: 2.13 2.61 -0.35; O 103: 0.84 -1.80 2.84; Ga 25: 2.73 1.74 1.28; O 122: -3.54 0.60 -0.17; O 116: -0.36 2.54 -2.62; In 23: 1.74 2.21 -2.37; In 22: -3.33 -0.04 1.90; Zn 70: -1.01 -1.47 3.46; In 17: -3.58 -1.36 -1.02", "about_this_form": ["This form came from a search for H on metal, which usually isn't the lowest at this charge: in r²SCAN a hydroxyl beside a metal–metal bond is often lower."], "atoms": [{"line": "O 1s of atom 136", "is": "the most changed O within 4 Å", "neighbours_(and_how_many_O_each_metal_has)": "Ga at 1.90 Å (5 O), In at 2.04 Å (5 O), In at 2.15 Å (6 O), Zn at 2.36 Å (4 O)", "from_the_defect_Å": 2.34, "in_the_perfect_film": "Ga at 1.97 Å (5 O), Zn at 2.05 Å (4 O), In at 2.11 Å (6 O), In at 2.28 Å (5 O)", "moved_from_there_Å": 0.32, "initial-state_shift_in_r²SCAN_eV": -0.17, "of_which_the_change_from_the_perfect_film_eV": -0.65, "shift_with_the_hole_eV": {"r²SCAN": -0.11, "LAK": -0.14, "HSE06": -0.08}}, {"line": "Zn 2p of atom 37", "is": "the nearest metal to an H on metal", "neighbours": "O at 1.92, 2.01 and 2.13 Å; H at 1.59 Å; nearest metal Zn at 2.86 Å", "from_the_defect_Å": 1.59, "in_the_perfect_film": "O at 1.85, 1.88 and 2.09 Å; nearest metal In at 2.94 Å", "moved_from_there_Å": 0.42, "initial-state_shift_in_r²SCAN_eV": 0.68, "of_which_the_change_from_the_perfect_film_eV": -0.57, "shift_with_the_hole_eV": {"r²SCAN": 0.41, "LAK": 0.4, "HSE06": 0.42}}], "other_atoms_within_4_Å": {"columns": "the atom (and its neighbours), its distance from the defect in Å, its initial-state shift in r²SCAN, and the change in that from the perfect film, in eV", "rows": ["Zn 64 (4 O and 1 H, was 4 O) 1.65 0.07 -0.05", "O 144 (InZn3) 2.52 -0.39 -0.23", "O 161 (In3Zn2) 2.63 0.17 -0.21", "O 83 (In2Zn2) 2.74 0.37 -0.21", "In 15 (5 O, was 6 O) 2.92 0.45 -0.16", "O 102 (In4) 3.05 0.27 0.10", "In 13 (6 O) 3.07 0.17 0.14", "O 143 (In2Zn2, was InZn2) 3.07 -0.02 -0.14", "O 75 (InZn3) 3.16 -0.04 -0.03", "O 76 (GaZn3) 3.26 -0.24 0.03", "Zn 56 (4 O) 3.35 -0.16 0.05", "In 8 (6 O) 3.39 0.26 -0.09", "O 129 (InGaZn) 3.39 -0.51 0.01", "O 103 (InGaZn) 3.46 -0.62 -0.39", "Ga 25 (5 O) 3.49 -0.25 -0.16", "O 122 (In3Zn) 3.60 0.20 -0.03", "O 116 (In2Zn, was In2Zn2) 3.67 0.13 0.05", "In 23 (6 O) 3.68 0.13 0.13", "In 22 (6 O, was 5 O) 3.84 -0.04 -0.12", "Zn 70 (5 O) 3.90 -0.85 -0.02", "In 17 (6 O) 3.96 0.03 -0.25"]}, "initial-state_shifts_in_r²SCAN_of_the_cell's_90_O": {"mean_change_from_the_perfect_film_of_the_12_within_4_Å_eV": -0.14, "greatest_eV": {"here": 0.58, "at_the_same_sites_in_the_perfect_film": 0.59}, "number_over_+0.8_eV": {"here": 0, "at_the_same_sites_in_the_perfect_film": 0}}, "rough_addition_to_the_shifts_beside_the_defect_if_it_were_alone,_with_no_background_or_free_carriers,_as_a_point_charge_in_the_film's_calculated_static_permittivity_eV": -0.18, "mean_seconds_for_one_hole_on_16_vCPUs,_with_the_last_two_starting_from_r²SCAN's_orbitals": {"the start in PBEsol": 304, "r²SCAN": 542, "LAK": 766, "HSE06": 3072}, "run_times": ["r²SCAN ground state, with core levels and field gradients, in VASP, 2 runs (162 to 163 atoms): 709 to 809 s each on 16 vCPUs (AMD EPYC).", "single points with a core hole in r²SCAN, then LAK, then HSE06, in VASP, 2 runs (163 atoms): 4,579 to 4,791 s each on 16 vCPUs (AMD EPYC).", "LAK ground state, with core levels and field gradients, in VASP (163 atoms): 656 s on 16 vCPUs (Intel Xeon).", "HSE06 ground state, with core levels and field gradients, in VASP (163 atoms): 3,852 s on 16 vCPUs (AMD EPYC)."]}